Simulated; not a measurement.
{"formula": "VB2", "space_group": "P6/mmm", "property": "optical response and colour of a metal", "method": {"name": "r²SCAN", "program": "dft", "known_error": "In our tests on 21 metals, its reflectance near 633 nm missed the measured one by 4 percentage points in the median, but by 19 to 28 in copper, TiN and AuAl₂, and in an earlier test by 38 in VN."}, "notes": ["The spectrum is that of independent particles, without local fields or spin–orbit coupling. The free electrons' damping isn't calculated, but taken as 0.1 eV. The transitions between bands are smeared by 0.1 eV, and their lifetimes, which would smooth peaks and dips, are left out.", "A reflectance is a flat surface's at normal incidence, and the colour is that of its mirror reflection in daylight. They and ε are means over polarisations. The film is free-standing and has that mean ε, and the sunlight is AM1.5G. The sphere is far smaller than the wavelength, and a value for a range is a mean over photon energy. The dip is the lowest clear local minimum from 390 to 750 nm, and its place is only rough.", "The lowest plasmon is taken as the first energy at which ε₁ rises through zero with an ε₂ under 2, or under 5 if that zero is sharp. The strongest peak of energy loss can lie far higher. Over 8 eV ε₁ often grazes zero, so the plasmon can be many eV wide, and another zero could have counted. Its energy hasn't been tested against measurement."], "structure": {"cell": {"a": 2.986, "c": 3.013}, "sites": [["V", "1a", 0, 0, 0], ["B", "2d", "1/3", "2/3", 0.5]], "relaxed_in": "r²SCAN", "starting_structure": "a measured one from the Crystallography Open Database"}, "values": {"unscreened_plasma_energy_of_free_electrons_eV": 6.16, "least_unscreened_plasma_energy_over_polarisations_eV": 5.81, "polarisation_of_plasmon_and_onset": "along c", "lowest_plasmon_eV": 11.7, "interband_onset_eV": 0.64, "reflectance_percent": {"450 nm": 50, "550 nm": 47, "633 nm": 60, "650 nm": 63}, "permittivity_at_633_nm": {"ε1": -7.5, "ε2": 15}, "dip_in_reflectance": {"wavelength_nm": 510, "reflectance_percent": 45}, "interband_ε2": {"0.5 eV": 12, "0.75 eV": 21, "1 eV": 56, "1.25 eV": 46, "1.5 eV": 32, "2 eV": 14, "3 eV": 12, "5 eV": 7.6}, "plasmonic_quality_−ε1/ε2_at_633_nm": 0.51, "colour_CIELAB": {"L*": 75, "a*": 8, "b*": 1, "C*": 8}, "sunlight_absorbed_by_an_opaque_piece_percent": 37, "daylight_through_a_10_nm_film_percent": 31, "width_of_hyperbolic_range_eV": 0.0, "absorption_of_a_small_sphere_in_water_um2_per_um3": {"400 to 700 nm": 17, "700 to 1350 nm": 3.6}, "mean_interband_ε2_from_800_to_2500_nm": 36}, "ground_state": {"method": "r²SCAN", "program": "dft", "energy_above_hull_meV_per_atom": 0, "magnetic_order": "none"}, "notes_on_the_results": {"notes": ["The free electrons' plasma energy is 6.16 eV (5.8 across c and 6.8 along c). The plasmon is given for light polarised along c, where the crystal conducts best. That polarisation's ε₁ first rises through zero at 0.78 eV, but with an ε₂ of 19 that is too damped to count as a plasmon. The lowest zero that is sharp, or has little loss, is the plasmon at 11.70 eV.", "Up to 8 eV, the mean ε₂ of the transitions between bands has a local peak of 59 at 1.1 eV. For light polarised along c, the ε₂ of the transitions between bands first reaches 1 at 0.64 eV. A clear window, in which it stays under 1 just above the plasmon, is looked for only where the plasmon lies under 5 eV.", "At 633 nm, by axis, ε is −5.1 + 8.8i across c and −12 + 26i along c. Depending on the polarisation, it reflects 55% across c and 68% along c, a contrast of 12 points by the unrounded values.", "Between 0.5 and 5 eV, a small sphere of it in water absorbs with its most prominent peak at 2.05 eV, where its cross-section for each volume is 20 μm² per μm³ and ε is −2.6 + 8.6i for the polarisation that absorbs most. By 5 eV that cross-section has risen further, to 50. The sphere's plasmon needs ε₁ near −3.5 and a small ε₂.", "From 2.19 eV to 3.97 eV, ε₁ is negative for one polarisation and positive for another, and that is the widest of several such stretches. But to count as hyperbolic it has to be larger in size than ε₂ in both, and no such range is 0.05 eV wide. Within that stretch it comes nearest at 2.60 eV, where ε is 5.9 + 11i across c and −8.4 + 17i along c."]}, "run_times": {"this_property": ["r²SCAN single point with independent-particle optics (3 atoms, 3,150 k-points, 15 empty bands): 3.2 min on 4 vCPUs (Intel Xeon)."]}}